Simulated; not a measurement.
{"formula": "SrCaN", "space_group": "P3m1", "property": "one free layer's structure and bands, and the energy to peel it off the crystal", "method": {"name": "r²SCAN+rVV10", "program": "dft", "known_error": "In our tests its exfoliation energies lay within the wide scatter of measurements for three crystals and 35% under the one measurement for a fourth, and of gapless layers only graphene has been compared, whose work function it put 0.3 eV too low."}, "notes": ["The layer is polar, so its work functions are for its lower face and then its upper one, by the heights in its structure.", "The layer's values leave out spin–orbit coupling.", "The layer was relaxed with about 14 Å of vacuum between its images, keeping its symmetry, and wasn't tested for distortions or unstable vibrations. Its cell is converged to about 0.3% by its stress, with any steps made between relaxations in fixed cells.", "The space group and the ground state are the bulk crystal's, as are the sizes of the errors in the later notes, though their warnings about the method hold for the layer too."], "caution": "Some of these results are doubtful; see the notes after them.", "values": {"exfoliation_energy_meV_per_Å2": 68.8, "exfoliation_energy_meV_per_atom": 271, "exfoliation_energy_from_a_better_stacking_meV_per_Å2": 69.5, "layer_band_gap_eV": 0.0, "layer_states_at_fermi_level_per_eV_per_atom": 0.52, "layer_work_function_eV": [3.7, 3.6], "layer_step_in_vacuum_level_eV": 0.1, "layer_magnetic_order": "none", "layer_thickness_between_outermost_nuclei_Å": 2.62, "layer_strain_when_freed_percent": 0.4, "layer_spacing_in_the_crystal_Å": 6.7, "shortest_contact_between_layers_Å": 4.61}, "structure": {"free_layer": {"layer_group_in_its_standard_setting": "p3m1", "cell": {"a": 3.71, "b": 3.71, "gamma": 120.0}, "columns": ["element", "x", "y", "height_Å"], "atoms": [["Sr", 0.0, 0.0, -1.308], ["Ca", 0.6667, 0.3333, 1.308], ["N", 0.3333, 0.6667, 0.129]], "relaxed_in": "r²SCAN+rVV10"}, "bulk_crystal": {"cell": {"a": 3.693, "c": 6.705}, "sites": [["Sr", "1a", 0, 0, 0], ["Ca", "1b", "1/3", "2/3", 0.3899], ["N", "1c", "2/3", "1/3", 0.2103]], "relaxed_in": "r²SCAN+rVV10", "starting_structure": "a calculated one from the Alexandria database"}}, "ground_state": {"method": "r²SCAN+rVV10", "program": "dft", "energy_above_hull_meV_per_atom": 22, "magnetic_order": "none"}, "notes_on_the_results": {"notes": ["Those differ slightly, which adds to the error of any difference between the runs, and can by itself fail a check.", "By an estimate from runs of rigid layers, the crystal would gain 0.7 meV/Å² by sliding its layers to another stacking.", "The shortest contact between the crystal's layers is Sr–Ca, which may be partly a chemical bond, unlike those in the van der Waals crystals of our tests.", "The remaining notes are on the crystal's structure and ground state.", "Another structure of this formula, one from Alexandria in space group C2/m, lies 17 meV per atom below the crystal."]}, "run_times": {"this_property": ["r²SCAN+rVV10 single point, 3 runs (3 atoms, 2,250 k-points): 16 to 34 s each on 4 vCPUs (Intel Xeon), summing to 66 s.", "r²SCAN+rVV10 single point (3 atoms, 2,250 k-points): 24 s on 16 vCPUs (Intel Xeon).", "r²SCAN+rVV10 single point, 2 runs (3 atoms, 225 k-points, cell with vacuum): 19 to 26 s each on 4 vCPUs (Intel Xeon).", "r²SCAN+rVV10 relaxation in a fixed cell, 3 runs (3 atoms, 225 k-points, cell with vacuum): from 56 s (3 steps) to 79 s (5 steps) on 4 vCPUs (Intel Xeon), summing to 3.4 min.", "r²SCAN+rVV10 single point with band energies (3 atoms, 225 k-points, bands at 128 k-points, cell with vacuum): 28 s on 4 vCPUs (Intel Xeon).", "Together these used 29 vCPU-minutes."]}}